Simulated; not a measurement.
{"formula": "BaB2O4", "space_group": "R3c", "property": "elastic stiffness", "method": {"name": "r²SCAN, from the stresses under strains of about 1% with the atoms relaxed, at 0 K", "program": "dft", "known_error": "In our tests of r²SCAN on semiconductors and insulators without moments, the bulk modulus was typically 6% from the measured one (167 crystals), and the shear modulus 4%, mostly too high (57)."}, "notes": ["The constants are the independent ones, in Voigt's notation, with x along a and y in the plane of a and b.", "The first three moduli are a polycrystal's, as Hill's means of Reuss's and Voigt's bounds, and they give the sound speeds and the Debye temperature. The hydrostatic bulk modulus is a single crystal's, in the limit of zero pressure. The minimum conductivity is Cahill's estimate of what vibrations alone would carry in the same solid fully disordered, at high temperature, and isn't the crystal's.", "An elastically stable crystal can still have unstable vibrations.", "The remaining notes are on the crystal's structure and ground state.", "A real form can lie above another if it is made at high pressure or temperature. DFT can also misrank two forms, as r²SCAN puts rutile above anatase, and hcp Co above bcc.", "The gap in r²SCAN is typically 20 to 30% too narrow, by our tests."], "caution": "Some of these results are doubtful; see the notes after them.", "values": {"bulk_modulus_GPa": 55.5, "shear_modulus_GPa": 11.8, "young_modulus_GPa": 33.0, "poisson_ratio": 0.4, "elastically_stable": true, "elastic_constants_GPa": {"C11": 132, "C12": 68.9, "C13": 27.7, "C33": 55.7, "C44": 2.0, "C14": -4.1}, "density_g_per_cm3": 3.83, "hydrostatic_bulk_modulus_GPa": 47.9, "bulk_modulus_bounds_GPa": [47.9, 63.2], "shear_modulus_bounds_GPa": [3.4, 20.2], "universal_anisotropy_index": 25, "bulk_over_shear_modulus": 4.71, "young_moduli_along_x_y_z_GPa": [73.5, 73.5, 48.1], "linear_compressibilities_along_x_y_z_per_TPa": [2.89, 2.89, 15.1], "longitudinal_sound_speed_km_per_s": 4.31, "transverse_sound_speed_km_per_s": 1.75, "mean_sound_speed_km_per_s": 1.98, "debye_temperature_K": 246, "minimum_lattice_thermal_conductivity_W_per_m_K": 0.76}, "measured": ["Measured: C11 123.8 GPa (β, single crystal, 298 K).", "Measured: C12 60.3 GPa (β, single crystal, 298 K).", "Measured: C13 49.4 GPa (β, single crystal, 298 K).", "Measured: C33 53.3 GPa (β, single crystal, 298 K).", "Measured: C44 7.8 GPa (β, single crystal, 298 K).", "Measured: Poisson's ratio 0.41 (β).", "Measured: Young's modulus 30 GPa (β).", "Measured: bulk modulus 60.6 GPa (β).", "Measured: density 3.849 g/cm³ (β).", "Measured: density 3.84 g/cm³ (β, single crystal, at 273 or 293 K).", "Measured: density 3.84 g/cm³ (β, single crystal).", "Measured: shear modulus 11 GPa (β)."], "structure": {"cell": {"a": 12.57, "c": 12.701}, "sites": [["Ba", "18b", 0.0032, 0.3601, 0], ["B", "18b", 0.1232, 0.0221, 0.1382], ["B", "18b", 0.1296, 0.0426, 0.8761], ["O", "18b", 0.0218, 0.1186, 0.6357], ["O", "18b", 0.0413, 0.1241, 0.3782], ["O", "18b", 0.1417, 0.4288, 0.8116], ["O", "18b", 0.1696, 0.4177, 0.5374]], "relaxed_in": "r²SCAN", "starting_structure": "a measured one from the Crystallography Open Database"}, "ground_state": {"method": "r²SCAN", "program": "dft", "energy_above_hull_meV_per_atom": 8, "magnetic_order": "none"}, "notes_on_the_results": {"notes": ["The crystal is so anisotropic that its polycrystal's shear modulus, and what follows from that, is only a rough guide.", "Its softest strain costs so little that a small error could make it unstable, so the shear modulus, and all that follows from that, is rough.", "The remaining notes are on the crystal's structure and ground state.", "The crystal lies 8 meV per atom above another structure of this formula, one from our own calculations in space group P2_1/c."]}, "run_times": {"this_property": ["r²SCAN relaxation in a fixed cell for the elastic constants, 2 runs (42 atoms, 54 k-points, 6 steps): 2.2 to 19 min each on 4 vCPUs (AMD EPYC).", "r²SCAN relaxation in a fixed cell for the elastic constants, 3 runs (42 atoms, 54 k-points): from 4 s (3 steps) to 6 s (6 steps) on one H100 GPU, summing to 15 s.", "Together these used 86 vCPU-minutes and 15 s of an H100."]}}